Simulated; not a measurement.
{"series": "recombinative desorption, as the strain changes (reaction: H* + H* → H₂(g); crystal: Si; face: (001)-2×1; cover of the other sites: H; at neighbouring atoms of two dimers in one row (Si–H and Si–H))", "what_changes": "the strain", "about": "These values are gathered from the members' own records, and the series may have further members that aren't given here. A pair of members is compared in the methods that have both. The methods disagree on it if two put it in opposite orders, each by more than any stated margin, and it's otherwise too close to tell if one is within that margin. Signs are counted likewise. A percentage is null where the mean size is within the margin. Agreement between methods doesn't show that they're right.", "quantities": [{"quantity": "the barrier from the lowest earlier minimum on the surface to the saddle, in eV", "methods_and_checks": ["Plane-wave PAW DFT on slabs in the DFT code, with no zero-point terms. A learned potential proposed the structures, r²SCAN+rVV10 converged them, and any other method is a single point on those. This sort of step missed our check against measurements. Against 6 measured barriers to the desorption of H₂ from Si, Ge and diamond, and of HCl and HBr from Ge, with zero-point terms added and the lowest of our mechanisms for each, r²SCAN+rVV10 was off by 0.33 eV on average (15% of their mean size), and too high in 4. On the same structures the error was 0.34 eV (15%) in HSE06-D3(BJ), 0.43 eV (19%) in rev-vdW-DF2, 0.49 eV (21%) in RPBE. Of 8 differences over 0.3 eV between those cases, r²SCAN+rVV10 had the right sign in 8, and was off by 0.63 eV (39%) on average. Most of the references rest on desorption peaks with an assumed prefactor, and are uncertain by about 15%. The largest misses, on diamond, are each for one mechanism. RPBE has no dispersion term, so can put a state that dispersion binds, as it does a large adsorbed molecule, far too high. The methods' agreement is therefore also counted without it."], "members": [{"member": "strained by −3.0% in its plane", "r²SCAN+rVV10": 2.34, "HSE06-D3(BJ)": 2.31, "rev-vdW-DF2": 2.11, "RPBE": 2.15, "ωB97M-V": 2.81}, {"member": "strained by −1.5% in its plane", "r²SCAN+rVV10": 2.34, "HSE06-D3(BJ)": 2.31, "rev-vdW-DF2": 2.09, "RPBE": 2.12, "ωB97M-V": 2.83}, {"member": "none", "r²SCAN+rVV10": 2.33, "HSE06-D3(BJ)": 2.31, "rev-vdW-DF2": 2.08, "RPBE": 2.13, "ωB97M-V": 2.84}, {"member": "strained by +1.5% in its plane", "r²SCAN+rVV10": 2.34, "HSE06-D3(BJ)": 2.32, "rev-vdW-DF2": 2.09, "RPBE": 2.13, "ωB97M-V": 2.86}, {"member": "strained by +3.0% in its plane", "r²SCAN+rVV10": 2.35, "HSE06-D3(BJ)": 2.34, "rev-vdW-DF2": 2.1, "RPBE": 2.14}], "agreement": {"margin": 0.03, "all methods but RPBE": {"on_each_member's_sign": {"agree": 5, "disagree": 0}, "on_each_pair's_order": {"agree": 0, "disagree": 0, "too_close_to_tell": 10}}, "all methods": {"on_each_member's_sign": {"agree": 5, "disagree": 0}, "on_each_pair's_order": {"agree": 0, "disagree": 0, "too_close_to_tell": 10}}, "HSE06-D3(BJ) against r²SCAN+rVV10": {"on_each_member's_sign": {"agree": 5, "disagree": 0}, "on_each_pair's_order": {"agree": 0, "disagree": 0, "too_close_to_tell": 10}, "mean_difference": -0.022, "mean_absolute_difference_as_percent_of_the_mean_size": 0.9, "mean_absolute_difference_in_changes_between_members_as_percent_of_their_mean_size": null}, "rev-vdW-DF2 against r²SCAN+rVV10": {"on_each_member's_sign": {"agree": 5, "disagree": 0}, "on_each_pair's_order": {"agree": 0, "disagree": 0, "too_close_to_tell": 10}, "mean_difference": -0.246, "mean_absolute_difference_as_percent_of_the_mean_size": 10.5, "mean_absolute_difference_in_changes_between_members_as_percent_of_their_mean_size": null}, "ωB97M-V against r²SCAN+rVV10": {"on_each_member's_sign": {"agree": 4, "disagree": 0}, "on_each_pair's_order": {"agree": 0, "disagree": 0, "too_close_to_tell": 6}, "mean_difference": 0.498, "mean_absolute_difference_as_percent_of_the_mean_size": 21.3, "mean_absolute_difference_in_changes_between_members_as_percent_of_their_mean_size": null}, "RPBE against r²SCAN+rVV10": {"on_each_member's_sign": {"agree": 5, "disagree": 0}, "on_each_pair's_order": {"agree": 0, "disagree": 0, "too_close_to_tell": 10}, "mean_difference": -0.206, "mean_absolute_difference_as_percent_of_the_mean_size": 8.8, "mean_absolute_difference_in_changes_between_members_as_percent_of_their_mean_size": null}}}, {"quantity": "the largest rise on the whole way from the reactants to the products, any desorption included, in eV", "methods_and_checks": ["Plane-wave PAW DFT on slabs in the DFT code, with no zero-point terms. A learned potential proposed the structures, r²SCAN+rVV10 converged them, and any other method is a single point on those. This sort of step missed our check against measurements. Against 6 measured barriers to the desorption of H₂ from Si, Ge and diamond, and of HCl and HBr from Ge, with zero-point terms added and the lowest of our mechanisms for each, r²SCAN+rVV10 was off by 0.33 eV on average (15% of their mean size), and too high in 4. On the same structures the error was 0.34 eV (15%) in HSE06-D3(BJ), 0.43 eV (19%) in rev-vdW-DF2, 0.49 eV (21%) in RPBE. Of 8 differences over 0.3 eV between those cases, r²SCAN+rVV10 had the right sign in 8, and was off by 0.63 eV (39%) on average. Most of the references rest on desorption peaks with an assumed prefactor, and are uncertain by about 15%. The largest misses, on diamond, are each for one mechanism. RPBE has no dispersion term, so can put a state that dispersion binds, as it does a large adsorbed molecule, far too high. The methods' agreement is therefore also counted without it."], "members": [{"member": "strained by −3.0% in its plane", "r²SCAN+rVV10": 2.35, "HSE06-D3(BJ)": 2.37, "rev-vdW-DF2": 2.28, "RPBE": 2.15, "ωB97M-V": 2.81}, {"member": "strained by −1.5% in its plane", "r²SCAN+rVV10": 2.34, "HSE06-D3(BJ)": 2.35, "rev-vdW-DF2": 2.26, "RPBE": 2.13, "ωB97M-V": 2.83}, {"member": "none", "r²SCAN+rVV10": 2.33, "HSE06-D3(BJ)": 2.33, "rev-vdW-DF2": 2.24, "RPBE": 2.13, "ωB97M-V": 2.84}, {"member": "strained by +1.5% in its plane", "r²SCAN+rVV10": 2.34, "HSE06-D3(BJ)": 2.32, "rev-vdW-DF2": 2.22, "RPBE": 2.13, "ωB97M-V": 2.86}, {"member": "strained by +3.0% in its plane", "r²SCAN+rVV10": 2.35, "HSE06-D3(BJ)": 2.34, "rev-vdW-DF2": 2.2, "RPBE": 2.14}], "agreement": {"margin": 0.03, "all methods but RPBE": {"on_each_member's_sign": {"agree": 5, "disagree": 0}, "on_each_pair's_order": {"agree": 0, "disagree": 1, "too_close_to_tell": 9}}, "all methods": {"on_each_member's_sign": {"agree": 5, "disagree": 0}, "on_each_pair's_order": {"agree": 0, "disagree": 1, "too_close_to_tell": 9}}, "HSE06-D3(BJ) against r²SCAN+rVV10": {"on_each_member's_sign": {"agree": 5, "disagree": 0}, "on_each_pair's_order": {"agree": 0, "disagree": 0, "too_close_to_tell": 10}, "mean_difference": 0.0, "mean_absolute_difference_as_percent_of_the_mean_size": 0.5, "mean_absolute_difference_in_changes_between_members_as_percent_of_their_mean_size": null}, "rev-vdW-DF2 against r²SCAN+rVV10": {"on_each_member's_sign": {"agree": 5, "disagree": 0}, "on_each_pair's_order": {"agree": 0, "disagree": 0, "too_close_to_tell": 10}, "mean_difference": -0.102, "mean_absolute_difference_as_percent_of_the_mean_size": 4.4, "mean_absolute_difference_in_changes_between_members_as_percent_of_their_mean_size": null}, "ωB97M-V against r²SCAN+rVV10": {"on_each_member's_sign": {"agree": 4, "disagree": 0}, "on_each_pair's_order": {"agree": 0, "disagree": 0, "too_close_to_tell": 6}, "mean_difference": 0.495, "mean_absolute_difference_as_percent_of_the_mean_size": 21.2, "mean_absolute_difference_in_changes_between_members_as_percent_of_their_mean_size": null}, "RPBE against r²SCAN+rVV10": {"on_each_member's_sign": {"agree": 5, "disagree": 0}, "on_each_pair's_order": {"agree": 0, "disagree": 0, "too_close_to_tell": 10}, "mean_difference": -0.206, "mean_absolute_difference_as_percent_of_the_mean_size": 8.8, "mean_absolute_difference_in_changes_between_members_as_percent_of_their_mean_size": null}}}, {"quantity": "the reaction energy, in eV", "methods_and_checks": ["Plane-wave PAW DFT on slabs in the DFT code, with no zero-point terms. A learned potential proposed the structures, r²SCAN+rVV10 converged them, and any other method is a single point on those. This sort of step missed our check against measurements. Against 6 measured barriers to the desorption of H₂ from Si, Ge and diamond, and of HCl and HBr from Ge, with zero-point terms added and the lowest of our mechanisms for each, r²SCAN+rVV10 was off by 0.33 eV on average (15% of their mean size), and too high in 4. On the same structures the error was 0.34 eV (15%) in HSE06-D3(BJ), 0.43 eV (19%) in rev-vdW-DF2, 0.49 eV (21%) in RPBE. Of 8 differences over 0.3 eV between those cases, r²SCAN+rVV10 had the right sign in 8, and was off by 0.63 eV (39%) on average. Most of the references rest on desorption peaks with an assumed prefactor, and are uncertain by about 15%. The largest misses, on diamond, are each for one mechanism. RPBE has no dispersion term, so can put a state that dispersion binds, as it does a large adsorbed molecule, far too high. The methods' agreement is therefore also counted without it."], "members": [{"member": "strained by −3.0% in its plane", "r²SCAN+rVV10": 2.35, "HSE06-D3(BJ)": 2.37, "rev-vdW-DF2": 2.28, "RPBE": 2.13, "ωB97M-V": 2.76}, {"member": "strained by −1.5% in its plane", "r²SCAN+rVV10": 2.33, "HSE06-D3(BJ)": 2.35, "rev-vdW-DF2": 2.26, "RPBE": 2.11, "ωB97M-V": 2.74}, {"member": "none", "r²SCAN+rVV10": 2.31, "HSE06-D3(BJ)": 2.33, "rev-vdW-DF2": 2.24, "RPBE": 2.09, "ωB97M-V": 2.71}, {"member": "strained by +1.5% in its plane", "r²SCAN+rVV10": 2.29, "HSE06-D3(BJ)": 2.31, "rev-vdW-DF2": 2.22, "RPBE": 2.07, "ωB97M-V": 2.69}, {"member": "strained by +3.0% in its plane", "r²SCAN+rVV10": 2.26, "HSE06-D3(BJ)": 2.28, "rev-vdW-DF2": 2.2, "RPBE": 2.05}], "agreement": {"margin": 0.03, "all methods but RPBE": {"on_each_member's_sign": {"agree": 5, "disagree": 0}, "on_each_pair's_order": {"agree": 6, "disagree": 0, "too_close_to_tell": 4}}, "all methods": {"on_each_member's_sign": {"agree": 5, "disagree": 0}, "on_each_pair's_order": {"agree": 6, "disagree": 0, "too_close_to_tell": 4}}, "HSE06-D3(BJ) against r²SCAN+rVV10": {"on_each_member's_sign": {"agree": 5, "disagree": 0}, "on_each_pair's_order": {"agree": 6, "disagree": 0, "too_close_to_tell": 4}, "mean_difference": 0.02, "mean_absolute_difference_as_percent_of_the_mean_size": 0.9, "mean_absolute_difference_in_changes_between_members_as_percent_of_their_mean_size": 0.0}, "rev-vdW-DF2 against r²SCAN+rVV10": {"on_each_member's_sign": {"agree": 5, "disagree": 0}, "on_each_pair's_order": {"agree": 6, "disagree": 0, "too_close_to_tell": 4}, "mean_difference": -0.068, "mean_absolute_difference_as_percent_of_the_mean_size": 2.9, "mean_absolute_difference_in_changes_between_members_as_percent_of_their_mean_size": 9.1}, "ωB97M-V against r²SCAN+rVV10": {"on_each_member's_sign": {"agree": 4, "disagree": 0}, "on_each_pair's_order": {"agree": 3, "disagree": 0, "too_close_to_tell": 3}, "mean_difference": 0.405, "mean_absolute_difference_as_percent_of_the_mean_size": 17.5, "mean_absolute_difference_in_changes_between_members_as_percent_of_their_mean_size": 20.0}, "RPBE against r²SCAN+rVV10": {"on_each_member's_sign": {"agree": 5, "disagree": 0}, "on_each_pair's_order": {"agree": 6, "disagree": 0, "too_close_to_tell": 4}, "mean_difference": -0.218, "mean_absolute_difference_as_percent_of_the_mean_size": 9.4, "mean_absolute_difference_in_changes_between_members_as_percent_of_their_mean_size": 9.1}}}]}